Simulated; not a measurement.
{"formula": "Ag3AsSe3", "space_group": "R3c", "property": "band gap under pressure", "method": {"name": "r²SCAN, from cells of slightly less and more volume with the shape and atoms relaxed, at 0 K", "program": "dft", "known_error": "In our tests of r²SCAN on nine mostly stiff crystals without moments, the gap's dE/d ln V was on average 1.0 eV from the measured one and its dE/dP 7 meV per GPa, though a soft crystal's error per GPa can be many times that."}, "notes": ["The remaining notes are on the crystal's structure and ground state.", "A real form can lie above another if it is made at high pressure or temperature. DFT can also misrank two forms, as r²SCAN puts rutile above anatase, and hcp Co above bcc.", "r²SCAN puts Cu's and Ag's filled d levels too high, so such a compound's gap is typically 0.6 to 1.1 eV too narrow, and can close."], "caution": "Some of these results are doubtful; see the notes after them.", "values": {"gap_slope_with_pressure_meV_per_GPa": -84.9, "gap_slope_with_log_volume_eV": 2.31, "least_direct_gap_slope_with_log_volume_eV": 1.32, "hydrostatic_bulk_modulus_GPa": 27.2}, "structure": {"cell": {"a": 11.389, "c": 8.957}, "sites": [["Ag", "18b", 0.0306, 0.4071, 0], ["As", "6a", 0, 0, 0.1219], ["Se", "18b", 0.2132, 0.4517, 0.6569]], "relaxed_in": "r²SCAN", "starting_structure": "a measured one from the Crystallography Open Database"}, "ground_state": {"method": "r²SCAN", "program": "dft", "energy_above_hull_meV_per_atom": 18, "band_gap_eV": 1.02, "magnetic_order": "none"}, "notes_on_the_results": {"notes": ["With 2% less and more volume (steps of 0.02 in ln V), and the shape and atoms relaxed, the pressure changes by +0.58 and −0.51 GPa, which is a bulk modulus of 27.2 GPa. Each 1% of volume changes a by 0.11% and c by 0.77%.", "The r²SCAN gap changes by −47 meV when squeezed and by +45 meV when stretched, so dE/d ln V is 2.31 eV and dE/dP is −84.9 meV per GPa.", "The least direct gap changes by −27 meV when squeezed and by +26 meV when stretched, so its dE/d ln V is 1.32 eV and its dE/dP is −48.5 meV per GPa.", "A small strain leads to a lower energy, so the structure may be unstable, and these results are for it with its symmetry kept.", "The remaining notes are on the crystal's structure and ground state.", "The crystal lies 18 meV per atom above another structure of this formula, in space group Pnma."]}, "run_times": {"this_property": ["r²SCAN relaxation in a fixed cell, 7 runs (14 atoms, 5×5×5 k-mesh): from 15 s (1 step) to 35 s (6 steps) on 16 vCPUs (AMD EPYC), summing to 2.7 min.", "r²SCAN single point with band energies, 3 runs (14 atoms, bands at 16 k-points): from 17 s (28 k-points) to 24 s (80 k-points) on 4 vCPUs (AMD EPYC), summing to 61 s.", "Together these used 47 vCPU-minutes."]}}